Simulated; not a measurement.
{"formula": "Ca2Ni16Ga", "space_group": "R3m", "property": "relaxed structure and formation energy", "method": {"name": "r²SCAN", "program": "dft", "known_error": "On magnetic metals in our tests, it missed measured formation enthalpies by 0.08 eV per atom and volumes by 2% on average. Its competing phases and elements may have used any of our builds. Put on one zero, their energies agreed within 0.13 meV per atom in nine of ten, but about one magnetic run in fifty ended in another state."}, "notes": ["A learned potential took the relaxation's first steps, and DFT finished it. No distortion of lower symmetry was looked for, except any that an order of spins or orbitals brings, so the crystal may be unstable against one.", "The hull is built from a list of measured and predicted phases of these elements, in the same method. Most of those were relaxed by a learned potential and then loosely by DFT, which in a few left the potential's cell as it was.", "In our tests the cohesive energies of 22 transition metals missed by 0.4 eV per atom on average, and a compound carries its elements' errors in proportion.", "The states at the Fermi level are averaged over about 0.1 eV.", "A label such as Ca1 counts that element's sites, in the structure's order.", "The formation energy is relative to fcc Ca, ferromagnetic fcc Ni and α-Ga.", "Our list of phases has no other structure of this formula, so none was compared.", "r²SCAN can give a metal moments that are too large, or that the real one lacks, and can choose the wrong order."], "structure": {"cell": {"a": 8.269, "c": 12.001}, "sites": [["Ca", "3a", 0, 0, 0], ["Ca", "3a", 0, 0, 0.3089], ["Ni", "3a", 0, 0, 0.5539], ["Ni", "9b", 0.1646, 0.8354, 0.8302], ["Ni", "9b", 0.1663, 0.8337, 0.4848], ["Ni", "9b", 0.1688, 0.8312, 0.1396], ["Ni", "18c", -0.0003, 0.2926, 0.6509], ["Ga", "3a", 0, 0, 0.7487]], "relaxed_in": "r²SCAN", "before_relaxation": {"source": "a calculated one from the Alexandria database", "space_group": "R3m", "cell": {"a": 8.346, "c": 12.139}, "sites": [["Ca", "3a", 0, 0, 0], ["Ca", "3a", 0, 0, 0.3094], ["Ni", "3a", 0, 0, 0.5532], ["Ni", "9b", 0.1649, 0.8351, 0.8312], ["Ni", "9b", 0.1664, 0.8336, 0.4855], ["Ni", "9b", 0.1688, 0.8312, 0.1402], ["Ni", "18c", 0.0001, 0.2941, 0.6517], ["Ga", "3a", 0, 0, 0.748]]}}, "values": {"formation_energy_eV_per_atom": -0.086, "energy_above_hull_meV_per_atom": 29, "cohesive_energy_eV_per_atom": 4.37, "band_gap_eV": 0.0, "states_at_fermi_level_per_eV_per_atom": 1.02, "unenhanced_sommerfeld_coefficient_mJ_per_K2_per_mol_of_atoms": 2.4, "density_g_per_cm3": 7.63, "volume_Å3_per_atom": 12.47, "magnetic_order": "ferromagnetic", "kind_of_order_is_decided_in_this_method": true, "net_moment_μB_per_formula_unit": 8.18, "dimensions_of_bonding": 3, "is_polar": true, "nearest_neighbours_Å": {"Ni–Ga": 2.34, "Ni–Ni": 2.35, "Ca–Ni": 2.94}, "neighbours": {"Ca1": "18 Ni at 2.94 to 3.24 Å and 1 Ga at 3.02 Å", "Ca2": "19 Ni at 2.94 to 3.18 Å", "Ni1": "1 Ga at 2.34 Å, 12 Ni (3 at 2.52, 3 at 2.55 and 6 at 2.69 Å) and 1 Ca at 2.94 Å", "Ni2": "8 Ni at 2.38 to 2.52 Å, 1 Ga at 2.55 Å and 3 Ca (1 at 2.98, 1 at 3.11 and 1 at 3.12 Å) [distorted icosahedron]", "Ni3": "9 Ni at 2.35 to 2.52 Å, 1 Ga at 2.53 Å and 2 Ca at 3.18 and 3.24 Å [icosahedron]", "Ni4": "9 Ni at 2.37 to 2.55 Å and 3 Ca (1 at 2.94, 1 at 3.07 and 1 at 3.16 Å) [distorted icosahedron]", "Ni5": "9 Ni at 2.35 to 2.69 Å, 1 Ga at 2.69 Å and 2 Ca at 2.94 and 2.95 Å [distorted icosahedron]", "Ga": "13 Ni at 2.34 to 2.69 Å and 1 Ca at 3.02 Å"}, "shortest_distances_of_other_pairs_Å": {"Ca–Ca": 3.71}, "lowest_mixture_of_other_formulas": [{"formula": "Ni", "share_of_atoms": 0.447}, {"formula": "CaNi4Ga", "space_group": "Cmmm", "share_of_atoms": 0.316, "formation_energy_eV_per_atom": -0.284, "structure_is_by_analogy": true}, {"formula": "Ca2Ni7", "space_group": "R-3m", "share_of_atoms": 0.237, "formation_energy_eV_per_atom": -0.105, "structure_is_from": "the Materials Project"}], "energy_above_that_mixture_meV_per_atom": 29}, "notes_on_the_results": {"notes": ["The relaxed crystal is itself among the listed phases, one from Alexandria."]}, "run_times": {"relaxation_and_ground_state": ["The learned potential PET-OMat, first guess at the structure, which DFT may not use (19 atoms): 8 s on 4 vCPUs (AMD EPYC).", "r²SCAN single point, 2 runs (spin-polarised): 3 s (19 atoms, 50 k-points) and 5 s (38 atoms, 100 k-points, light settings) on one H100 GPU.", "r²SCAN single point, 18 runs: from 27 s (19 atoms, 200 k-points, light settings) to 6.2 min (38 atoms, 100 k-points, spin-polarised, light settings) on 4 vCPUs, summing to 45 min.", "r²SCAN single point, 11 runs (spin-polarised): from 15 s (19 atoms, 200 k-points, light settings) to 3.1 min (38 atoms, 6×6×6 k-mesh) on 16 vCPUs, summing to 6.8 min.", "r²SCAN relaxation, 2 runs (spin-polarised, 5 steps): 5 s (19 atoms, 175 k-points) and 8 s (38 atoms, 108 k-points) on one H100 GPU.", "r²SCAN single point with band energies (19 atoms, 400 k-points, bands at 110 k-points, spin-polarised): 6 s on one H100 GPU.", "Together these used 4.8 vCPU-hours and 27 s of an H100."]}}